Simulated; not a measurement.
{"formula": "Y2O3", "space_group": "Ia-3", "property": "a dopant's or impurity's charge states, levels and formation energy", "of": {"defect": "interstitial Ru"}, "series": ["Guests between the atoms in Y2O3 (Ia-3)", "Ru between the atoms in different crystals"], "results": {"r²SCAN": {"method": {"name": "r²SCAN supercell at one k-point, searched from several starting structures in PBEsol, corrected for its size, and set against HSE06's band edges, with the energies of the states that are stable or nearly so from a larger supercell of 160 atoms", "program": "VASP 6.6.1 for the supercells and the alignment of the band edges, and our DFT code for the host's permittivities, gap in HSE06 and competing phases, with our own scripts for the search, the relaxations and the size correction", "known_error": "As it's run here, against 10 measured levels of interstitials (all in Si or Ge), this method was 0.08 eV off on average, or 7% of the gap (18% at worst), where guessing mid-gap is 27% off. Any that it didn't find in the gap (2) count as at its edge. That passed our mark. As it's run here, against 33 measured levels of 4d and 5d metals on a site (21 in Si or Ge), this method was 0.18 eV off on average, or 14% of the gap (35% at worst), and mostly too high, where guessing mid-gap is 26% off. Any that it didn't find in the gap (5) count as at its edge. That passed our mark. The tests of the method as it's run here weren't blind: the calculation, and our rules for which values count, were refined after results on those cases had been seen, though nothing was fitted to them. Formation energies were checked only for 8 interstitial 3d metals in Si, and were 0.43 eV (16%) from measured ones on average, and mostly too low.", "formation_energies": "They are VASP's, all lowered by 0.10 eV, which is our DFT code's difference from it on single points at a charge of +2, each with its own elements. That is because VASP's PAW files here are lighter. At a charge of +5 the shifted energy still lies about 0.16 eV above our DFT code's."}, "values": {"host_band_gap_in_HSE06_eV": 5.65, "stable_charges": [5, 4, 3, 2, 1, 0, -2], "further_charges_may_be_stable": true, "transition_levels": [{"charges": "+5/+4", "above_valence_band_eV": 0.22, "below_conduction_band_eV": 5.43}, {"charges": "+4/+3", "above_valence_band_eV": 0.62, "below_conduction_band_eV": 5.04}, {"charges": "+3/+2", "above_valence_band_eV": 1.54, "below_conduction_band_eV": 4.12}, {"charges": "+2/+1", "above_valence_band_eV": 3.6, "below_conduction_band_eV": 2.05}, {"charges": "+1/0", "above_valence_band_eV": 4.12, "below_conduction_band_eV": 1.54}, {"charges": "0/-2", "above_valence_band_eV": 4.75, "below_conduction_band_eV": 0.91}], "formation_energy_with_fermi_level_at_valence_band_top_eV": {"+5": -4.76, "+4": -4.54, "+3": -3.92, "+2": -2.39, "+1": 1.21, "0": 5.33, "-1": 10.19, "-2": 14.82}, "formation_energy_with_fermi_level_in_mid_gap_eV": 3.27, "growth_for_these_energies": {"favours_the_defect": "most", "chemical_potentials_from_elements_at_0_K_eV": {"Ru": 0.0}, "in_equilibrium_with": ["elemental Ru"]}, "unpaired_electrons": {"+5": 3, "+4": 2, "+3": 1, "+2": 0, "+1": 1, "0": 2, "-2": 0}, "capture_of_a_carrier": {"charge_before": 1, "captures": "hole", "zero_phonon_line_eV": 3.6, "relaxation_energy_eV": 1.42, "mean_phonon_energy_meV": 51, "huang_rhys_factor": 27.9, "classical_barrier_to_nonradiative_capture_eV": 0.83, "emission_peak_if_radiative_eV": 2.17, "emission_width_at_300_K_eV": 0.73}}, "bader_charges": {"method": "Bader's partition of r²SCAN's density in our DFT code, on VASP's structures and spins, in units of e. They are usually much smaller than formal charges.", "by_the_cell's_charge": {"+5": {"guest": 1.92, "nearest_neighbours": [{"element": "O", "count": 6, "mean_charge": -1.23, "in_the_perfect_crystal": -1.47}]}, "+4": {"guest": 1.61, "nearest_neighbours": [{"element": "O", "count": 6, "mean_charge": -1.28, "in_the_perfect_crystal": -1.47}]}, "+3": {"guest": 1.28, "nearest_neighbours": [{"element": "O", "count": 6, "mean_charge": -1.33, "in_the_perfect_crystal": -1.47}]}, "+2": {"guest": 0.88, "nearest_neighbours": [{"element": "O", "count": 6, "mean_charge": -1.37, "in_the_perfect_crystal": -1.47}]}, "+1": {"guest": 0.49, "nearest_neighbours": [{"element": "O", "count": 6, "mean_charge": -1.4, "in_the_perfect_crystal": -1.47}]}, "0": {"guest": 0.09, "nearest_neighbours": [{"element": "Y", "count": 6, "mean_charge": 2.15, "in_the_perfect_crystal": 2.21}, {"element": "O", "count": 6, "mean_charge": -1.43, "in_the_perfect_crystal": -1.47}]}, "−2": {"guest": -0.79, "nearest_neighbours": [{"element": "Y", "count": 1, "mean_charge": 1.91, "in_the_perfect_crystal": 2.21}, {"element": "O", "count": 2, "mean_charge": -1.37, "in_the_perfect_crystal": -1.47}]}}}, "second_code": {"method": "Our DFT code repeated the stable states in r²SCAN as single points on VASP's structures and spins, with its own PAW files and its own energies of the elements. It then searched each for a lower electronic state, with the spin free and the atoms held. The structures, the band edges, any change in a larger supercell and any hydrogen-like estimate are taken from the first calculation, so those aren't checked.", "levels_above_valence_band": {"(+5/+4)": {"VASP_eV": 0.22, "dft_eV": 0.27, "difference_as_percent_of_the_gap": 0.9}, "(+4/+3)": {"VASP_eV": 0.62, "dft_eV": 0.67, "difference_as_percent_of_the_gap": 1.0}, "(+3/+2)": {"VASP_eV": 1.54, "dft_eV": 1.59, "difference_as_percent_of_the_gap": 0.9}, "(+2/+1)": {"VASP_eV": 3.6, "dft_eV": 3.58, "difference_as_percent_of_the_gap": -0.4}, "(+1/0)": {"VASP_eV": 4.12, "dft_eV": 4.08, "difference_as_percent_of_the_gap": -0.7}, "(0/−2)": {"VASP_eV": 4.75, "dft_eV": 4.75, "difference_as_percent_of_the_gap": 0.0}}, "formation_energy_from_the_elements_in_mid_gap": {"VASP_eV": 3.36, "dft_eV": 3.27, "difference_as_percent": -2.9}, "search_by_charge": {"+5": "It found no state more than 0.05 eV lower.", "+4": "It found no state more than 0.05 eV lower.", "+3": "It found no state more than 0.05 eV lower.", "+2": "It found no state more than 0.05 eV lower.", "+1": "It found no state more than 0.05 eV lower.", "0": "It found no state more than 0.05 eV lower.", "−2": "It found no state more than 0.05 eV lower."}}, "g0w0": {"method": "Our DFT code ran G₀W₀ from r²SCAN, without spin–orbit coupling, on the host's own cell, with a k-mesh of 2×2×2, and on the defect's closed shells, with the supercell's 80 sites and one k-point. A closed shell's quasiparticle gives the level with the atoms held, and our own code corrects that for the cell's size, taking its charge as a point. VASP's energy of the relaxation that follows is added where an electron leaves, and subtracted where one arrives. A level that takes several electrons at once is the mean of its steps. These levels weren't converged in the cell's size or checked against measurements, and a d or f level can depend strongly on the functional from which G₀W₀ starts.", "host's_gap_eV": 6.19, "levels": {"(+3/+2)": {"r²SCAN's_level_as_percent_of_HSE06's_gap": 27, "G₀W₀'s_level_above_its_valence_band_eV": 1.76, "as_percent_of_its_gap": 28, "steps": [{"from_charge": 2, "to_charge": 3, "G₀W₀'s_level_with_the_atoms_held_eV": 0.98, "r²SCAN's_relaxation_energy_eV": 0.8, "change_in_a_larger_supercell_eV": -0.02}]}, "(+2/+1)": {"r²SCAN's_level_as_percent_of_HSE06's_gap": 64, "G₀W₀'s_level_above_its_valence_band_eV": 3.84, "as_percent_of_its_gap": 62, "steps": [{"from_charge": 2, "to_charge": 1, "G₀W₀'s_level_with_the_atoms_held_eV": 5.2, "r²SCAN's_relaxation_energy_eV": 1.34, "change_in_a_larger_supercell_eV": -0.02}]}}}}, "HSE06": {"method": {"name": "HSE06 supercell at one k-point, with the atoms relaxed from where r²SCAN left them after a search in PBEsol, and also from where the other hybrid did, and corrected for its size, with r²SCAN's changes of energy in a larger supercell of 160 atoms", "program": "Our DFT code, after the semilocal runs in VASP 6.6.1, with our own scripts for the search, the relaxations and the size correction", "known_error": "As it's run here, against 9 measured levels of interstitials (all in Si or Ge), this method was 0.13 eV off on average, or 12% of the gap (28% at worst), where guessing mid-gap is 26% off. Any that it didn't find in the gap (2) count as at its edge. That missed our pass mark, since it lacked over a fifth of the levels. It gave no value for 1 more. As it's run here, against 33 measured levels of 4d and 5d metals on a site (21 in Si or Ge), this method was 0.12 eV off on average, or 10% of the gap (32% at worst), and mostly too high, where guessing mid-gap is 26% off. Any that it didn't find in the gap (6) count as at its edge. That passed our mark. The tests of the method as it's run here weren't blind: the calculation, and our rules for which values count, were refined after results on those cases had been seen, though nothing was fitted to them."}, "values": {"host_band_gap_eV": 5.65, "stable_charges": [5, 4, 3, 2, 1, 0, -2], "transition_levels": [{"charges": "+5/+4", "above_valence_band_eV": 0.07, "below_conduction_band_eV": 5.59}, {"charges": "+4/+3", "above_valence_band_eV": 0.52, "below_conduction_band_eV": 5.13}, {"charges": "+3/+2", "above_valence_band_eV": 1.56, "below_conduction_band_eV": 4.09}, {"charges": "+2/+1", "above_valence_band_eV": 3.63, "below_conduction_band_eV": 2.02}, {"charges": "+1/0", "above_valence_band_eV": 4.19, "below_conduction_band_eV": 1.47}, {"charges": "0/-2", "above_valence_band_eV": 4.84, "below_conduction_band_eV": 0.81}], "capture_of_a_carrier": {"charge_before": 1, "captures": "hole", "zero_phonon_line_eV": 3.63, "relaxation_energy_eV": 1.54, "mean_phonon_energy_meV": 53, "huang_rhys_factor": 29.0, "classical_barrier_to_nonradiative_capture_eV": 0.71, "emission_peak_if_radiative_eV": 2.09, "emission_width_at_300_K_eV": 0.76}}}, "DD-RSH-CAM": {"method": {"name": "DD-RSH-CAM supercell at one k-point, with the atoms relaxed from where r²SCAN left them after a search in PBEsol, and corrected for its size, with r²SCAN's changes of energy in a larger supercell of 160 atoms", "program": "Our DFT code, after the semilocal runs in VASP 6.6.1, with our own scripts for the search, the relaxations and the size correction", "known_error": "As it's run here, against 9 measured levels of interstitials (all in Si or Ge), this method was 0.23 eV off on average, or 20% of the gap (54% at worst), and mostly too high, where guessing mid-gap is 26% off. Any that it didn't find in the gap (2) count as at its edge. That missed our pass mark, since it lacked over a fifth of the levels. It gave no value for 1 more. As it's run here, against 31 measured levels of 4d and 5d metals on a site (21 in Si or Ge), this method was 0.17 eV off on average, or 13% of the gap (32% at worst), and mostly too high, where guessing mid-gap is 25% off. Any that it didn't find in the gap (6) count as at its edge. That passed our mark. It gave no value for 2 more. The tests of the method as it's run here weren't blind: the calculation, and our rules for which values count, were refined after results on those cases had been seen, though nothing was fitted to them."}, "values": {"host_band_gap_eV": 7.08, "stable_charges": [5, 4, 3, 2, 1, 0, -2], "further_charges_may_be_stable": true, "transition_levels": [{"charges": "+5/+4", "above_valence_band_eV": 0.96, "below_conduction_band_eV": 6.12}, {"charges": "+4/+3", "above_valence_band_eV": 1.58, "below_conduction_band_eV": 5.51}, {"charges": "+3/+2", "above_valence_band_eV": 2.61, "below_conduction_band_eV": 4.47}, {"charges": "+2/+1", "above_valence_band_eV": 4.67, "below_conduction_band_eV": 2.41}, {"charges": "+1/0", "above_valence_band_eV": 5.18, "below_conduction_band_eV": 1.9}, {"charges": "0/-2", "above_valence_band_eV": 6.16, "below_conduction_band_eV": 0.92}], "capture_of_a_carrier": {"charge_before": 3, "captures": "electron", "zero_phonon_line_eV": 4.47, "relaxation_energy_eV": 1.03, "mean_phonon_energy_meV": 62, "huang_rhys_factor": 16.6, "classical_barrier_to_nonradiative_capture_eV": 2.86, "emission_peak_if_radiative_eV": 3.44, "emission_width_at_300_K_eV": 0.65}}}}, "agreement": "The functionals r²SCAN, HSE06 and DD-RSH-CAM agree that this defect can turn positive (a donor level) or negative (an acceptor level), and that it is stable at a charge of +5, +4, +3, +2, +1, 0 and −2. A level counts here however deep it is, and needn't dope the crystal. Further charges may be stable in r²SCAN and DD-RSH-CAM. Of the levels that can be compared, (+5/+4) differs most: r²SCAN, HSE06 and DD-RSH-CAM put it 4%, 1% and 14% of the way up their gaps, and differ by 13% of the gap. These results aren't independent: the hybrids start from r²SCAN's structures and spins, or from each other's, and try no other charge, and r²SCAN takes HSE06's band edges. At a charge of +6 their spins differ, with a net moment of 2 μB in r²SCAN, 4 μB in HSE06 and 4 μB in DD-RSH-CAM.", "formation_energy_from_the_elements_in_mid_gap": {"about": "The guest comes from its element at 0 K, and any atom that it replaces returns to its own, so no compound limits their chemical potentials. The Fermi level is in the middle of HSE06's gap, and each method has its own lowest charge there. The elements have r²SCAN's structures and magnetic orders in each method, but for weak moments and moves worth under 0.05 eV, and any change that r²SCAN found in a larger supercell is added in each. Unless it's noted otherwise, the r²SCAN and rev-vdW-DF2 values are VASP's, shifted by our DFT code's difference from it on single points in r²SCAN. The HSE06 value comes from the same code and supercells as its levels, with no dispersion forces. The rev-vdW-DF2 value comes from single points in VASP on r²SCAN's structures and spins, at each charge within 0.5 eV of the lowest in r²SCAN. HSE06's and rev-vdW-DF2's formation energies haven't been checked against measurements. HSE06's value rests on elemental Ru, and a hybrid is poorly suited to a metal with partly filled d bands.", "r²SCAN": {"program": "VASP, shifted towards our DFT code", "charge": 2, "energy_eV": 3.27}, "HSE06": {"program": "our DFT code", "charge": 2, "energy_eV": 2.74, "by_charge_with_fermi_level_at_valence_band_top_eV": {"+5": -5.07, "+4": -5.0, "+3": -4.47, "+2": -2.91, "+1": 0.72, "0": 4.9, "−2": 14.59}}, "rev-vdW-DF2": {"program": "VASP, shifted towards our DFT code", "charge": 2, "energy_eV": 3.53}, "agreement": {"on_the_sign": "they agree", "spread_eV": 0.79, "spread_as_percent_of_the_mean_size": 25}}, "explaining_quantities": {"about": "These are for the first supercell, and the charges that came out stable, except those whose energy is only an estimate. Each functional relaxes from the last one's structure, and stops once it's predicted to gain under 8 meV more (16 in r²SCAN, after its first step), so distances may be a few hundredths of an Å off its own minimum, or still the last one's. One k-point can split bonds that should be equal, by as much as 6% for a soft centre in a narrow gap, and so a splitting of that size doesn't show a real distortion. A guest's move off its site may be false too. Orbitals are Kohn–Sham ones at the supercell's one k-point, which misses the band edges, and count from that functional's own valence-band top with no correction for the cell's charge, so they aren't transition levels. The nearest atoms needn't all be bonded.", "host_band_edges_on_r²SCAN's_structure_with_the_mean_potentials_aligned": {"r²SCAN": {"valence_band_top_eV": 0.0, "conduction_band_bottom_eV": 4.67}, "HSE06": {"valence_band_top_eV": -0.74, "conduction_band_bottom_eV": 4.92}}, "host_static_permittivity_in_r²SCAN_principal_values": [12.8, 12.8, 12.8], "r²SCAN": {"moments_and_shares": "within VASP's atomic spheres", "by_charge": {"+5": {"nearest_atoms_Å": {"O": [1.98, 1.98, 1.98, 1.98, 1.98, 1.98]}, "largest_move_of_a_host_atom_Å": 0.43, "the_cell's_moment_μB": 3, "moment_on_the_guest_μB": 1.93, "highest_filled_orbital": {"eV": -0.18, "percent_on_the_guest": 1}, "lowest_empty_orbital": {"eV": 0.94, "percent_on_the_guest": 62}}, "+4": {"nearest_atoms_Å": {"O": [1.98, 1.98, 2.07, 2.07, 2.08, 2.08]}, "largest_move_of_a_host_atom_Å": 0.44, "the_cell's_moment_μB": 2, "moment_on_the_guest_μB": 1.41, "highest_filled_orbital": {"eV": 0.55, "percent_on_the_guest": 60}, "lowest_empty_orbital": {"eV": 1.15, "percent_on_the_guest": 66}}, "+3": {"nearest_atoms_Å": {"O": [2.11, 2.11, 2.11, 2.11, 2.11, 2.11]}, "largest_move_of_a_host_atom_Å": 0.27, "the_cell's_moment_μB": 1, "moment_on_the_guest_μB": 0.83, "highest_filled_orbital": {"eV": 0.6, "percent_on_the_guest": 60}, "lowest_empty_orbital": {"eV": 1.63, "percent_on_the_guest": 78}}, "+2": {"nearest_atoms_Å": {"O": [2.18, 2.18, 2.18, 2.18, 2.18, 2.18]}, "largest_move_of_a_host_atom_Å": 0.19, "the_cell's_moment_μB": 0, "highest_filled_orbital": {"eV": 1.35, "percent_on_the_guest": 78}, "lowest_empty_orbital": {"eV": 3.98, "percent_on_the_guest": 68}}, "+1": {"nearest_atoms_Å": {"O": [2.2, 2.2, 2.2, 2.2, 2.46, 2.46]}, "largest_move_of_a_host_atom_Å": 0.17, "the_cell's_moment_μB": 1, "moment_on_the_guest_μB": 0.84, "highest_filled_orbital": {"eV": 2.57, "percent_on_the_guest": 68}, "lowest_empty_orbital": {"eV": 4.11, "percent_on_the_guest": 70}}, "0": {"nearest_atoms_Å": {"O": [2.39, 2.39, 2.4, 2.4, 2.4, 2.4], "Y": [2.76, 2.76, 2.76, 2.76, 2.76, 2.76]}, "largest_move_of_a_host_atom_Å": 0.08, "the_cell's_moment_μB": 2, "moment_on_the_guest_μB": 1.76, "highest_filled_orbital": {"eV": 3.03, "percent_on_the_guest": 72}, "lowest_empty_orbital": {"eV": 4.94, "percent_on_the_guest": 8}}, "-2": {"nearest_atoms_Å": {"O": [2.02, 2.02], "Y": [2.42, 2.79]}, "largest_move_of_a_host_atom_Å": 0.41, "the_cell's_moment_μB": 0, "highest_filled_orbital": {"eV": 3.2, "percent_on_the_guest": 68}, "lowest_empty_orbital": {"eV": 5.08, "percent_on_the_guest": 17}}}}, "HSE06": {"moments_and_shares": "Hirshfeld's and Voronoi's, in our DFT code", "by_charge": {"+5": {"nearest_atoms_Å": {"O": [1.96, 1.96, 1.96, 1.96, 1.96, 1.96]}, "largest_move_of_a_host_atom_Å": 0.46, "the_cell's_moment_μB": 3, "moment_on_the_guest_μB": 1.93, "highest_filled_orbital": {"eV": -0.2, "percent_on_the_guest": 0}, "lowest_empty_orbital": {"eV": 2.11, "percent_on_the_guest": 54}}, "+4": {"nearest_atoms_Å": {"O": [1.95, 1.95, 2.05, 2.05, 2.06, 2.06]}, "largest_move_of_a_host_atom_Å": 0.47, "the_cell's_moment_μB": 2, "moment_on_the_guest_μB": 1.4, "highest_filled_orbital": {"eV": 0.4, "percent_on_the_guest": 47}, "lowest_empty_orbital": {"eV": 2.46, "percent_on_the_guest": 56}}, "+3": {"nearest_atoms_Å": {"O": [2.09, 2.09, 2.09, 2.09, 2.09, 2.09]}, "largest_move_of_a_host_atom_Å": 0.28, "the_cell's_moment_μB": 1, "moment_on_the_guest_μB": 0.81, "highest_filled_orbital": {"eV": 0.62, "percent_on_the_guest": 49}, "lowest_empty_orbital": {"eV": 3.14, "percent_on_the_guest": 70}}, "+2": {"nearest_atoms_Å": {"O": [2.17, 2.17, 2.17, 2.17, 2.17, 2.17]}, "largest_move_of_a_host_atom_Å": 0.2, "the_cell's_moment_μB": 0, "highest_filled_orbital": {"eV": 1.28, "percent_on_the_guest": 68}, "lowest_empty_orbital": {"eV": 5.46, "percent_on_the_guest": 54}}, "+1": {"nearest_atoms_Å": {"O": [2.2, 2.2, 2.2, 2.2, 2.45, 2.45]}, "largest_move_of_a_host_atom_Å": 0.17, "the_cell's_moment_μB": 1, "moment_on_the_guest_μB": 0.79, "highest_filled_orbital": {"eV": 2.57, "percent_on_the_guest": 61}, "lowest_empty_orbital": {"eV": 5.67, "percent_on_the_guest": 58}}, "0": {"nearest_atoms_Å": {"O": [2.39, 2.39, 2.39, 2.39, 2.4, 2.4], "Y": [2.75, 2.75, 2.75, 2.75, 2.75, 2.75]}, "largest_move_of_a_host_atom_Å": 0.08, "the_cell's_moment_μB": 2, "moment_on_the_guest_μB": 1.66, "highest_filled_orbital": {"eV": 2.99, "percent_on_the_guest": 65}, "lowest_empty_orbital": {"eV": 5.94, "percent_on_the_guest": 3}}, "-2": {"nearest_atoms_Å": {"O": [2.01, 2.01], "Y": [2.41, 2.79]}, "largest_move_of_a_host_atom_Å": 0.41, "the_cell's_moment_μB": 0, "highest_filled_orbital": {"eV": 3.48, "percent_on_the_guest": 61}, "lowest_empty_orbital": {"eV": 6.04, "percent_on_the_guest": 18}}}}, "DD-RSH-CAM": {"moments_and_shares": "Hirshfeld's and Voronoi's, in our DFT code", "by_charge": {"+6": {"is_settled": false, "nearest_atoms_Å": {"O": [1.91, 1.92, 1.92, 1.93, 1.93, 1.98]}, "largest_move_of_a_host_atom_Å": 0.53, "the_cell's_moment_μB": 4, "moment_on_the_guest_μB": 2.11, "highest_filled_orbital": {"eV": -0.13, "percent_on_the_guest": 0}, "lowest_empty_orbital": {"eV": 3.77, "percent_on_the_guest": 0}}, "+5": {"nearest_atoms_Å": {"O": [1.93, 1.93, 1.93, 1.93, 1.93, 1.93]}, "largest_move_of_a_host_atom_Å": 0.49, "the_cell's_moment_μB": 3, "moment_on_the_guest_μB": 2.11, "highest_filled_orbital": {"eV": -0.2, "percent_on_the_guest": 0}, "lowest_empty_orbital": {"eV": 4.13, "percent_on_the_guest": 56}}, "+4": {"nearest_atoms_Å": {"O": [1.94, 1.94, 2.04, 2.03, 2.04, 2.04]}, "largest_move_of_a_host_atom_Å": 0.49, "the_cell's_moment_μB": 2, "moment_on_the_guest_μB": 1.52, "highest_filled_orbital": {"eV": 0.45, "percent_on_the_guest": 45}, "lowest_empty_orbital": {"eV": 4.54, "percent_on_the_guest": 58}}, "+3": {"nearest_atoms_Å": {"O": [2.08, 2.08, 2.08, 2.08, 2.08, 2.08]}, "largest_move_of_a_host_atom_Å": 0.3, "the_cell's_moment_μB": 1, "moment_on_the_guest_μB": 0.87, "highest_filled_orbital": {"eV": 0.54, "percent_on_the_guest": 46}, "lowest_empty_orbital": {"eV": 5.23, "percent_on_the_guest": 70}}, "+2": {"nearest_atoms_Å": {"O": [2.16, 2.16, 2.16, 2.16, 2.16, 2.16]}, "largest_move_of_a_host_atom_Å": 0.21, "the_cell's_moment_μB": 0, "highest_filled_orbital": {"eV": 1.27, "percent_on_the_guest": 68}, "lowest_empty_orbital": {"eV": 7.33, "percent_on_the_guest": 6}}, "+1": {"nearest_atoms_Å": {"O": [2.2, 2.2, 2.2, 2.2, 2.45, 2.45]}, "largest_move_of_a_host_atom_Å": 0.17, "the_cell's_moment_μB": 1, "moment_on_the_guest_μB": 0.82, "highest_filled_orbital": {"eV": 2.53, "percent_on_the_guest": 59}, "lowest_empty_orbital": {"eV": 7.39, "percent_on_the_guest": 1}}, "0": {"nearest_atoms_Å": {"O": [2.39, 2.39, 2.39, 2.39, 2.39, 2.39], "Y": [2.75, 2.75, 2.75, 2.75, 2.75, 2.75]}, "largest_move_of_a_host_atom_Å": 0.08, "the_cell's_moment_μB": 2, "moment_on_the_guest_μB": 1.73, "highest_filled_orbital": {"eV": 3.14, "percent_on_the_guest": 71}, "lowest_empty_orbital": {"eV": 7.42, "percent_on_the_guest": 2}}, "-2": {"nearest_atoms_Å": {"O": [2.02, 2.02], "Y": [2.38, 2.8]}, "largest_move_of_a_host_atom_Å": 0.44, "the_cell's_moment_μB": 0, "highest_filled_orbital": {"eV": 4.08, "percent_on_the_guest": 53}, "lowest_empty_orbital": {"eV": 7.46, "percent_on_the_guest": 19}}}}}, "structure": {"host": {"relaxed_in": "r²SCAN", "relaxed_by": "our DFT code", "cell": {"a": 10.609}, "sites": [["Y", "8a", 0, 0, 0], ["Y", "24d", 0.2826, 0, 0.25], ["O", "48e", 0.0983, 0.1408, 0.6299]], "starting_structure": "a measured one from the Crystallography Open Database"}, "defect_in_r²SCAN": {"supercell_vectors_Å": [[0.0, 0.0, -10.609], [0.0, 10.609, 0.0], [10.609, 0.0, 0.0]], "the_16_nearest_atoms_from_the_guest_by_charge_Å": {"+5": [["O", 0.83, 1.19, -1.35], ["O", -0.82, -1.2, 1.35], ["O", -1.35, -0.84, -1.19], ["O", 1.35, 0.84, 1.19], ["O", -1.19, 1.34, 0.84], ["O", 1.19, -1.34, -0.84], ["Y", 0.28, 2.95, 0.02], ["Y", 0.02, -0.28, -2.95], ["Y", -2.95, -0.02, 0.28], ["Y", -0.28, -2.95, -0.02], ["Y", -0.02, 0.28, 2.95], ["Y", 2.95, 0.02, -0.28], ["O", -3.77, 1.15, -1.31], ["O", -1.31, 3.77, -1.15], ["O", 3.77, -1.15, 1.31], ["O", -1.15, 1.31, -3.77]], "+4": [["O", 0.8, 1.2, -1.36], ["O", -0.8, -1.2, 1.36], ["O", -1.2, 1.39, 0.96], ["O", 1.2, -1.39, -0.96], ["O", -1.38, -0.96, -1.22], ["O", 1.38, 0.96, 1.22], ["Y", -2.87, 0.0, 0.28], ["Y", 2.87, 0.0, -0.28], ["Y", 0.29, 2.92, 0.06], ["Y", -0.28, -2.92, -0.06], ["Y", 0.01, -0.33, -2.92], ["Y", 0.0, 0.32, 2.92], ["O", -1.31, 3.74, -1.14], ["O", 1.31, -3.75, 1.14], ["O", -3.75, 1.15, -1.3], ["O", -1.16, 1.3, -3.75]], "+3": [["O", -1.41, -0.98, -1.22], ["O", -1.22, 1.42, 0.98], ["O", 1.22, -1.41, -0.98], ["O", 1.41, 0.98, 1.22], ["O", 0.98, 1.22, -1.41], ["O", -0.98, -1.22, 1.42], ["Y", -0.31, -2.85, -0.02], ["Y", -2.85, -0.02, 0.32], ["Y", 0.32, 2.85, 0.02], ["Y", -0.02, 0.31, 2.85], ["Y", 0.02, -0.31, -2.85], ["Y", 2.85, 0.02, -0.32], ["O", -3.73, 1.15, -1.3], ["O", 3.73, -1.15, 1.3], ["O", 1.3, -3.73, 1.15], ["O", -1.3, 3.74, -1.15]], "+2": [["O", -1.45, -1.06, -1.23], ["O", 1.45, 1.06, 1.23], ["O", -1.23, 1.45, 1.06], ["O", 1.23, -1.45, -1.06], ["O", 1.06, 1.23, -1.45], ["O", -1.06, -1.23, 1.45], ["Y", -0.31, -2.8, -0.01], ["Y", -0.01, 0.31, 2.8], ["Y", 0.31, 2.8, 0.01], ["Y", 2.8, 0.01, -0.31], ["Y", 0.01, -0.31, -2.81], ["Y", -2.81, -0.01, 0.31], ["O", 1.3, -3.73, 1.16], ["O", -3.73, 1.16, -1.3], ["O", 3.73, -1.16, 1.3], ["O", -1.3, 3.73, -1.16]], "+1": [["O", -1.2, 1.48, 1.1], ["O", 1.2, -1.48, -1.1], ["O", 1.09, 1.23, -1.46], ["O", -1.09, -1.23, 1.46], ["O", -1.66, -1.24, -1.33], ["O", 1.66, 1.24, 1.33], ["Y", 0.06, 0.35, 2.75], ["Y", -0.06, -0.35, -2.76], ["Y", 2.77, 0.03, -0.28], ["Y", -2.77, -0.03, 0.28], ["Y", -0.36, -2.78, -0.04], ["Y", 0.36, 2.79, 0.03], ["O", 1.28, -3.7, 1.15], ["O", -1.28, 3.7, -1.15], ["O", 1.17, -1.28, 3.72], ["O", -1.17, 1.29, -3.72]], "0": [["O", -1.62, -1.21, -1.27], ["O", 1.62, 1.21, 1.27], ["O", -1.28, 1.63, 1.21], ["O", 1.28, -1.63, -1.21], ["O", 1.21, 1.28, -1.63], ["O", -1.21, -1.28, 1.63], ["Y", -0.34, -2.74, 0.01], ["Y", 0.34, 2.73, -0.01], ["Y", -0.01, -0.35, -2.73], ["Y", -2.73, 0.01, 0.35], ["Y", 0.01, 0.35, 2.74], ["Y", 2.74, -0.01, -0.35], ["O", -3.71, 1.16, -1.28], ["O", 3.71, -1.16, 1.28], ["O", -1.17, 1.28, -3.71], ["O", -1.28, 3.71, -1.16]], "-2": [["O", 0.47, -1.31, -1.46], ["O", 0.48, 1.31, 1.46], ["Y", 2.42, 0.0, 0.0], ["Y", -0.83, 0.0, -2.66], ["Y", -0.84, 0.01, 2.66], ["Y", -0.82, 2.68, 0.33], ["Y", -0.83, -2.68, -0.34], ["O", -1.95, -1.61, 1.32], ["O", -1.96, 1.61, -1.32], ["Y", -3.01, 0.0, 0.0], ["O", -2.41, 1.41, 1.69], ["O", -2.41, -1.41, -1.69], ["O", 3.13, -1.39, 1.68], ["O", 3.13, 1.4, -1.68], ["O", 0.68, -1.37, 3.7], ["O", 0.68, 1.37, -3.7]]}}}, "notes": {"on all the methods": ["Charges from +6 to −2 were calculated, in a supercell of 80 atoms whose images lie 10.6 Å apart. There, at one mean-value k-point, away from Γ, VASP relaxed 142 defect structures with PBEsol, and then, with r²SCAN, the best at each charge that the defect held. A relaxation stops, often at its first step in the second functional, once it is predicted to gain under 4 meV more in the first or 8 meV in the second (16 after its first step), and that gain is counted. One that runs out of steps may have up to 50 meV left. The size correction (after Kumagai and Oba) uses a static permittivity of 12.8. Of the structures in PBEsol, 96 began from random places, at charges of +5, +4, +3, +2, +1, 0, −1 and −2. Where PBEsol left other forms near the best there, the lowest few were relaxed in r²SCAN too. Last, ten in PBEsol began from the best structure of a nearby charge. That stage found no clearly lower state that is counted.", "Only its likeliest places and some random ones were calculated, so a lower one may have been missed.", "A guest that takes a host atom's site, and leaves that atom between the others, can count as this defect too, but the search often misses such forms. The values aren't compared with those of the two as separate defects, which may cost less.", "Only the nearest neighbours are listed, so longer bonds may be left out.", "Every value leaves out spin–orbit coupling, which in r²SCAN hardly changes the host's gap.", "The host was relaxed with its symmetry kept. On a coarser k-mesh that both codes took, VASP's gap with the supercell's PAW files differs from our DFT code's in HSE06 by −0.007 eV (−0.1%), and in DD-RSH-CAM by −0.018 eV (−0.3%).", "DD-RSH-CAM's share of exact exchange comes from the electronic permittivity in r²SCAN, and wasn't made self-consistent. Fitted to the screening in the random-phase approximation on r²SCAN's bands, its inverse range is 1.37 Å⁻¹.", "The search can still miss a lower structure. In 91 settled defects of a random sample, twelve further random starting structures at each charge that they held lowered the least energy at some Fermi level by over 0.1 eV in 11, in r²SCAN's first supercell. The median of those falls was 0.4 eV (17% of the gap), and the largest 1.9 eV. Counting unstable charges too, 27 of 424 states fell by over 0.1 eV. This record's values include no such further random structures.", "To scale any error here, 0.1 eV is 1.8% of this crystal's gap in HSE06. The tests and other runs of ours that the methods' notes cite mostly used earlier builds of the programs."], "on r²SCAN": ["Aligned by the mean electrostatic potential, HSE06's valence-band top lies 0.74 eV below r²SCAN's, and its conduction-band bottom 0.24 eV above r²SCAN's, whose gap is 4.67 eV with the supercell's settings. Unless it is said below, a deep level stays put while those edges move, so its depth changes by that edge's shift.", "With r²SCAN, VASP also relaxed the states that are stable or nearly so in a larger supercell, of 160 atoms whose images lie 15.0 Å apart, and corrected them likewise. That changed their energies by +0.29 eV at +5, +0.16 eV at +4, +0.04 eV at +3, +0.02 eV at +2, 0.00 eV at +1, −0.01 eV at 0, −0.08 eV at −1 and −0.10 eV at −2. The results include those changes, while the structures and the relaxation that follows a capture are the first cell's. Any other charge takes the change of the nearest one that was repeated. Counting from the valence-band top, the first cell alone gave (+5/+4) at 0.34 eV; (+4/+3) at 0.74 eV; (+3/+2) at 1.56 eV; (+2/+1) at 3.62 eV; (+1/0) at 4.13 eV; (0/−2) at 4.79 eV. A still larger cell might move (+5/+4) and (+4/+3) by up to as much again, either way.", "The level (0/−2) takes more than one electron at once (negative U), and there the charge −1 lies 0.11 eV higher.", "At a charge of +2, it has 6 O at 2.18 Å. At a charge of +1, with one unpaired electron and 76% of the atoms' spin on one Ru, it has 6 O at 2.20 to 2.46 Å. At a charge of +3, with one unpaired electron and 84% of the atoms' spin on one Ru, it has 6 O at 2.11 Å. At a charge of +4, with two unpaired electrons and 75% of the atoms' spin on one Ru, it has 6 O at 1.98 to 2.08 Å. At a charge of 0, with two unpaired electrons and 77% of the atoms' spin on one Ru, it has 6 O at 2.40 Å and 6 Y at 2.76 Å.", "At a charge of +1 the defect can capture a hole from the valence-band top, which frees 3.60 eV. The atoms then move, by 2.7 amu^½ Å in mass-weighted distance, and give 1.42 eV to phonons, so the emission peaks at 2.17 eV. Of that relaxation, 0.34 eV is the correction for the cell's size, mostly for the ions' polarisation beyond it. The motion and its forces are only those within the cell. By the forces that set off that motion, the phonons' mean energy is 51 meV, and so the Huang–Rhys factor is 28. That makes the band 0.64 eV wide at half its height in the cold, and 0.73 eV at 300 K. The two states' parabolas cross 0.83 eV up, which is the classical barrier to capture without light. Any error in HSE06's gap passes into these energies. Stiff modes rule the phonons' mean energy, so the Huang–Rhys factor is a lower bound. This isn't the light of a transition within Ru's own d or f shells, which wasn't calculated. The hole is taken from its band's edge, though by this method it first traps itself in this crystal, by 0.51 eV, which would lower the zero-phonon line by as much. In our tests of an earlier version of this method in GaN, emission peaks were 0.15 to 0.9 eV too low, or 4 to 26% of its gap.", "Where Ru has a partly filled d or f shell, its levels are less sure, since r²SCAN misplaces such a shell. At a charge of +6 a state with four unpaired electrons lay lowest in PBEsol, but had some of its charge in a band. So the one that was kept, with two unpaired electrons, may be an excited state, and that charge more stable than it seems. That near the valence-band top, and at so high a charge, (+5/+4) may not lie in the gap at all, given the error of the correction for the cell's size. At a charge of +5 the correction for the cell's size is 4.3 eV. It takes the charge as a point, and hasn't been tested here at so high a charge, so what rests on that state is less sure than usual.", "No formation energy is given at a charge of +6, where the spin that lay lowest in PBEsol had some of its charge in a band, so that the one that was kept may be an excited state.", "With the Fermi level less than 1.31 eV above the valence-band top its energy is below zero, so it would form until it had pushed the Fermi level back.", "The size correction reaches 4.3 eV in the first supercell, so the energy at a charge of +5, +4 and +3 is less sure. The level (+5/+4) lies inside r²SCAN's own valence band, and would leave the gap if it moved with that edge to HSE06's. The level (+4/+3) lies inside r²SCAN's own valence band, and would leave the gap if it moved with that edge to HSE06's. By this method, the last hole at a charge of +5 and +4 is bound hardly more deeply, if at all, than one that traps itself in the perfect crystal, which gains 0.51 eV with its self-interaction avoided. So it may belong or pass to the host, and those charges may not be stable. Its structure at a charge of +5 and −2 isn't described here, and may differ by bonds that are broken or made. HSE06 often makes so wide a gap too narrow, by a few tenths of an eV or, in the widest, by over 2 eV, so levels may lie further from one edge or both than is given, and one just inside the true gap may be missed. The edges' error also passes into the formation energies of charged states, and of those with a shallow or localised carrier.", "The chemical potentials rest on energies at 0 K in r²SCAN, by our DFT code, of the elements, the host and any competing phases, each relaxed within its symmetry and searched for lower magnetic states in small cells. Those phases were picked from lists of known and predicted crystals by earlier calculations and learned potentials' estimates, so one may have been missed. Unmeasured cells that seem to be only the host with a little of the guest weren't counted."], "on HSE06": ["Our DFT code then relaxed the perfect cell and twelve of the defect's structures in HSE06, on the same lattice. The perfect cell's atoms hardly moved. The valence-band top and the gap of 5.65 eV are HSE06's by our DFT code for the crystal's own cell, whose atoms were relaxed likewise, but on a k-mesh and with its symmetry kept. That hardly changed the gap.", "At each structure's end our DFT code searched for a lower electronic state, with the net spin free. The atoms were held in that search, so it can miss a state that is lower only once they have moved. For the states that count it found none more than 0.03 eV lower.", "At a charge of +6 the defect was also relaxed from the structure and spin that it has in DD-RSH-CAM, which gave the state that counts, whose gain on relaxing is from there.", "With r²SCAN, VASP also relaxed the states that are stable or nearly so in a larger supercell, of 160 atoms whose images lie 15.0 Å apart, and corrected them likewise. That changed their energies by +0.29 eV at +5, +0.16 eV at +4, +0.04 eV at +3, +0.02 eV at +2, 0.00 eV at +1, −0.01 eV at 0, −0.08 eV at −1 and −0.10 eV at −2. HSE06 wasn't run in that cell, and its energies at those charges are given the same changes. A still larger cell might move a level by up to as much again, either way. Any other charge takes the change of the nearest one that was repeated.", "As the Fermi level rises through the gap, the defect's charge goes from +5 to +4, then +3, then +2, then +1, then 0, then −2. (+5/+4) lies 0.07 eV above the valence-band top and 5.59 eV below the conduction-band bottom. (+4/+3) lies 0.52 eV above the valence-band top and 5.13 eV below the conduction-band bottom. (+3/+2) lies 1.56 eV above the valence-band top and 4.09 eV below the conduction-band bottom. (+2/+1) lies 3.63 eV above the valence-band top and 2.02 eV below the conduction-band bottom. (+1/0) lies 4.19 eV above the valence-band top and 1.47 eV below the conduction-band bottom. (0/−2) lies 4.84 eV above the valence-band top and 0.81 eV below the conduction-band bottom. It takes more than one electron at once (negative U), and there the charge −1 lies 0.12 eV higher.", "Counting from the valence-band top, the study from r²SCAN's energies, in the same gap, has (+5/+4) at 0.22 eV; (+4/+3) at 0.62 eV; (+3/+2) at 1.54 eV; (+2/+1) at 3.60 eV; (+1/0) at 4.12 eV; (0/−2) at 4.75 eV.", "At a charge of +2, it has 6 O at 2.17 Å. At a charge of +3, with one unpaired electron and 82% of the atoms' spin on one Ru, it has 6 O at 2.09 Å. At a charge of +1, with one unpaired electron and 79% of the atoms' spin on one Ru, it has 6 O at 2.20 to 2.45 Å. At a charge of +4, with two unpaired electrons and 70% of the atoms' spin on one Ru, it has 6 O at 1.95 to 2.06 Å. At a charge of 0, with two unpaired electrons and 79% of the atoms' spin on one Ru, it has 6 O at 2.39 Å and 6 Y at 2.75 Å.", "The defect's own relaxation in HSE06 gained 0.08 eV at +6, 0.07 eV at +5, 0.05 eV at +4, 0.03 eV at +3, 0.01 eV at +2, 0.01 eV at +1, 0.00 eV at 0, 0.01 eV at −1 and 0.02 eV at −2.", "At a charge of +1 the defect can capture a hole from the valence-band top, which frees 3.63 eV. The atoms then move, by 2.6 amu^½ Å in mass-weighted distance, and give 1.54 eV to phonons, so the emission peaks at 2.09 eV. Of that relaxation, 0.36 eV is the correction for the cell's size, mostly for the ions' polarisation beyond it. The motion and its forces are only those within the cell. By the forces that set off that motion, the phonons' mean energy is 53 meV, and so the Huang–Rhys factor is 29. That makes the band 0.67 eV wide at half its height in the cold, and 0.76 eV at 300 K. The two states' parabolas cross 0.71 eV up, which is the classical barrier to capture without light. Any error in HSE06's gap passes into these energies. Stiff modes rule the phonons' mean energy, so the Huang–Rhys factor is a lower bound. This isn't the light of a transition within Ru's own d or f shells, which wasn't calculated. This hybrid's light, as it's calculated here, wasn't checked against measurement.", "Where Ru has a partly filled d or f shell, its levels are less sure, since its starting structures and spins come from semilocal functionals, and a hybrid too can misplace such a shell. That near the valence-band top, and at so high a charge, (+5/+4) may not lie in the gap at all, given the error of the correction for the cell's size. At a charge of +5 the correction for the cell's size is 3.2 eV. It takes the charge as a point, and hasn't been tested here at so high a charge, so what rests on that state is less sure than usual.", "In the study in r²SCAN, the last hole at a charge of +5 and +4 is bound hardly more deeply, if at all, than one that traps itself in the perfect crystal, which gains 0.51 eV with its self-interaction avoided. So it may belong or pass to the host, and those charges may not be stable. HSE06 often makes so wide a gap too narrow, by a few tenths of an eV or, in the widest, by over 2 eV, so levels may lie further from one edge or both than is given, and one just inside the true gap may be missed."], "on DD-RSH-CAM": ["Our DFT code then relaxed the perfect cell and eleven of the defect's structures in DD-RSH-CAM, on the same lattice. The perfect cell's atoms moved by up to 0.01 Å, which gained 0.03 eV, and the defect's structures were given the same moves beforehand. The valence-band top and the gap of 7.08 eV are DD-RSH-CAM's by our DFT code for the crystal's own cell, whose atoms were relaxed likewise, but on a k-mesh and with its symmetry kept. That hardly changed the gap. DD-RSH-CAM's share of exact exchange falls from 100% at short range to 27% at long range, which is the inverse of the crystal's electronic permittivity, and is half way between at 0.3 Å.", "At a charge of +6 the last holes include some on the host's atoms, up to 6.8 Å from the guest. Their level of 0.75 eV is hardly deeper, if at all, than that of a hole in the perfect crystal, which we estimate at 1.50 eV. So that charge isn't counted. Whether a charge more positive than +5 is stable isn't known.", "At each structure's end our DFT code searched for a lower electronic state, with the net spin free. The atoms were held in that search, so it can miss a state that is lower only once they have moved. For the states that count it found none more than 0.03 eV lower.", "With r²SCAN, VASP also relaxed the states that are stable or nearly so in a larger supercell, of 160 atoms whose images lie 15.0 Å apart, and corrected them likewise. That changed their energies by +0.29 eV at +5, +0.16 eV at +4, +0.04 eV at +3, +0.02 eV at +2, 0.00 eV at +1, −0.01 eV at 0, −0.08 eV at −1 and −0.10 eV at −2. DD-RSH-CAM wasn't run in that cell, and its energies at those charges are given the same changes. A still larger cell might move a level by up to as much again, either way. Any other charge takes the change of the nearest one that was repeated.", "As the Fermi level rises through the gap, the defect's charge seems to go from +6 to +5, then +4, then +3, then +2, then +1, then 0, then −2. (+6/+5) isn't settled, and came out 0.75 eV above the valence-band top and 6.33 eV below the conduction-band bottom. (+5/+4) lies 0.96 eV above the valence-band top and 6.12 eV below the conduction-band bottom. (+4/+3) lies 1.58 eV above the valence-band top and 5.51 eV below the conduction-band bottom. (+3/+2) lies 2.61 eV above the valence-band top and 4.47 eV below the conduction-band bottom. (+2/+1) lies 4.67 eV above the valence-band top and 2.41 eV below the conduction-band bottom. (+1/0) lies 5.18 eV above the valence-band top and 1.90 eV below the conduction-band bottom. (0/−2) lies 6.16 eV above the valence-band top and 0.92 eV below the conduction-band bottom. It takes more than one electron at once (negative U), and there the charge −1 lies 0.17 eV higher.", "Counting from the valence-band top, the study from r²SCAN's energies, in HSE06's gap of 5.7 eV, has (+5/+4) at 0.22 eV; (+4/+3) at 0.62 eV; (+3/+2) at 1.54 eV; (+2/+1) at 3.60 eV; (+1/0) at 4.12 eV; (0/−2) at 4.75 eV. That puts (+5/+4) 5.43 eV, (+4/+3) 5.04 eV, (+3/+2) 4.12 eV, (+2/+1) 2.05 eV, (+1/0) 1.54 eV and (0/−2) 0.91 eV below HSE06's conduction-band bottom.", "At a charge of +2, it has 6 O at 2.16 Å. At a charge of +3, with one unpaired electron and 87% of the atoms' spin on one Ru, it has 6 O at 2.08 Å. At a charge of +1, with one unpaired electron and 80% of the atoms' spin on one Ru, it has 6 O at 2.20 to 2.45 Å. At a charge of +4, with two unpaired electrons and 76% of the atoms' spin on one Ru, it has 6 O at 1.94 to 2.04 Å. At a charge of 0, with two unpaired electrons and 79% of the atoms' spin on one Ru, it has 6 O at 2.39 Å and 6 Y at 2.75 Å.", "The defect's own relaxation in DD-RSH-CAM gained 1.14 eV at +6, 0.24 eV at +5, 0.16 eV at +4, 0.08 eV at +3, 0.04 eV at +2, 0.02 eV at +1, 0.01 eV at 0, 0.06 eV at −1 and 0.08 eV at −2.", "At a charge of +3 the defect can capture an electron from the conduction-band bottom, which frees 4.47 eV. The atoms then move, by 1.7 amu^½ Å in mass-weighted distance, and give 1.03 eV to phonons, so the emission peaks at 3.44 eV. Of that relaxation, 0.36 eV is the correction for the cell's size, mostly for the ions' polarisation beyond it. The motion and its forces are only those within the cell. By the forces that set off that motion, the phonons' mean energy is 62 meV, and so the Huang–Rhys factor is 17. That makes the band 0.60 eV wide at half its height in the cold, and 0.65 eV at 300 K. The two states' parabolas cross 2.9 eV up, which is the classical barrier to capture without light. Any error in DD-RSH-CAM's gap passes into these energies. Stiff modes rule the phonons' mean energy, so the Huang–Rhys factor is a lower bound. This isn't the light of a transition within Ru's own d or f shells, which wasn't calculated. This hybrid's light, as it's calculated here, wasn't checked against measurement.", "Where Ru has a partly filled d or f shell, its levels are less sure, since its starting structures and spins come from semilocal functionals, and a hybrid too can misplace such a shell. At a charge of +6 the correction for the cell's size is 4.1 eV. It takes the charge as a point, and hasn't been tested here at so high a charge, so what rests on that state is less sure than usual.", "In the study in r²SCAN, the last hole at a charge of +5 and +4 is bound hardly more deeply, if at all, than one that traps itself in the perfect crystal, which gains 0.51 eV with its self-interaction avoided. So it may belong or pass to the host, and those charges may not be stable. In our tests on oxides of Zn, Cd or main-group metals, DD-RSH-CAM's gap was usually wider than the measured one, in nine of them by 0.7 eV on average. So this gap may be too wide, and levels may lie nearer one edge or both than is given.", "The search can miss holes that are trapped on separate anions, and the hybrid was given a further start for them only where its notes say so, on one choice of atoms. So a state with several holes may lie lower than any here, by some tenths of an eV or more, which would move or add levels on the valence band's side.", "No charge more positive than +6 was calculated, though it may reach one, so a level may be missing, and the formation energy too high."]}, "run_times": ["HSE06 single point, with a search for lower states, in our DFT code, 2 runs (80 to 81 atoms): 388 to 481 s each on 8 vCPUs (AMD EPYC, Intel Xeon).", "HSE06 relaxation, with a search for lower states, in our DFT code, 13 runs (80 to 81 atoms): 232 to 4,532 s each on 8 vCPUs (AMD EPYC, Intel Xeon).", "HSE06 band edges of the host in our DFT code (40 atoms): 54 s on 16 vCPUs (AMD EPYC).", "HSE06 relaxation of the host's own cell in our DFT code (40 atoms): 318 s on 8 vCPUs (Intel Xeon).", "HSE06 band edges of the host in our DFT code (40 atoms): 151 s on 8 vCPUs (Intel Xeon).", "DD-RSH-CAM single point, with a search for lower states, in our DFT code, 2 runs (80 to 81 atoms): 395 to 528 s each on 8 vCPUs (AMD EPYC, Intel Xeon).", "DD-RSH-CAM relaxation, with a search for lower states, in our DFT code, 13 runs (80 to 81 atoms): 414 to 12,052 s each on 8 vCPUs (AMD EPYC, Intel Xeon).", "DD-RSH-CAM band edges of the host in our DFT code (40 atoms): 93 s on 16 vCPUs (AMD EPYC).", "DD-RSH-CAM relaxation of the host's own cell in our DFT code (40 atoms): 278 s on 8 vCPUs (AMD EPYC).", "DD-RSH-CAM band edges of the host in our DFT code (40 atoms): 675 s on 8 vCPUs (Intel Xeon).", "HSE06 single point of a reference in our DFT code (2 atoms): 45 s on 8 vCPUs (AMD EPYC).", "r²SCAN single point, with a search for lower states, in our DFT code, 8 runs (80 to 81 atoms): 51 to 312 s each on 8 vCPUs (AMD EPYC, Intel Xeon).", "r²SCAN single point of a reference in our DFT code (2 atoms): 10 s on 8 vCPUs (AMD EPYC).", "G₀W₀ of the host in our DFT code (40 atoms): 73 s on 16 vCPUs (Intel Xeon).", "G₀W₀ of a doped supercell in our DFT code (81 atoms): 94 s on 16 vCPUs (Intel Xeon)."]}